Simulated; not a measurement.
{"formula": "MnCoSi", "space_group": "Pnma", "property": "dilute substitutional solute", "of": {"solute": "As"}, "method": {"name": "r²SCAN supercell, relaxed in a fixed cell and corrected for its strain", "program": "dft", "known_error": "In pure non-magnetic metals, plain r²SCAN missed 22 measured heats of solution by 0.13 eV on average and up to 0.5, 32 changes of volume by 0.6 Å³ and up to 3.8, with transition metals' the worst, and 18 bindings with a vacancy by 0.07 eV and up to 0.2, and all three heats at saturation were 0.3 to 0.7 eV too high; no compound was checked; no magnet was checked in this functional."}, "notes": ["One atom of As took the place of one of Si or Mn or Co in a ferromagnetic supercell of 72 atoms that repeats every 9.6 Å, and the atoms were relaxed in the fixed cell. Each of three unlike sites was calculated.", "The remaining notes are on the crystal's structure and ground state.", "r²SCAN can give a metal moments that are too large, or that the real one lacks, and can choose the wrong order.", "r²SCAN's large moments on Mn made several metals' volumes over 5% too large in our tests."], "values": {"replaces": "Si", "heat_of_solution_from_its_element_eV": 0.13, "chemical_potential_of_the_replaced_atom_for_that_heat_from_its_element_eV": -0.52, "heat_of_solution_at_saturation_eV": 0.73, "change_of_volume_Å3_per_solute_atom": 2.9}, "structure": {"cell": {"a": 5.764, "b": 3.705, "c": 6.743}, "sites": [["Mn", "4c", 0.0165, 0.25, 0.1872], ["Co", "4c", 0.1615, 0.25, 0.5581], ["Si", "4c", 0.2757, 0.25, 0.8784]], "relaxed_in": "r²SCAN", "starting_structure": "a measured one from the Crystallography Open Database"}, "ground_state": {"method": "r²SCAN", "program": "dft", "energy_above_hull_meV_per_atom": 0, "magnetic_order": "ferromagnetic"}, "notes_on_the_results": {"notes": ["Its heat of solution on Si is 0.13 eV, counted from black As (space group Cmce, not its usual form). That is for the growth of the host that favours the solute most, with a chemical potential, counted from the element at 0 K, of −0.52 eV for Si, in equilibrium with solid Mn₅Si₃ from the Materials Project and solid Co₂MnSi from the Materials Project. The heat would be 2.53 eV on Mn and 2.68 eV on Co, in the growth that favours each. So those differences needn't be site preferences. The As prefers the site of Si to that of Mn by 2.54 eV where the host is grown poorest in Si, the site of Si to that of Mn by 2.27 eV where it is poorest in Mn, and the site of Si to that of Mn by 2.17 eV where it is poorest in Co. At saturation the heat on Si is 0.73 eV, with chemical potentials, counted from the elements at 0 K, of −0.46 eV for As and −0.38 eV for Si, in equilibrium with solid Co₂MnSi from the Materials Project and solid MnAs from the Materials Project. The higher the heat at saturation, the less dissolves.", "With the As on Si, relaxing moves the nearest atoms: 4 Co by 0.02 Å outwards; 5 Mn by 0.05 Å outwards. The As ends 0.03 Å off the site, and as nearest neighbours has 4 Co at 2.27 to 2.31 Å and 5 Mn at 2.57 to 2.61 Å. By the cell's stress and the host's bulk modulus, each atom of As would swell the crystal by 2.9 Å³, or 24% of a mean atom's volume. The As has next to no moment. It leaves the crystal's net moment as it is.", "On Mn the As would change the volume by +7.4 Å³, ends 0.54 Å off the site, and has 5 Si at 2.39 to 2.76 Å, 3 Co at 2.45 to 2.51 Å and 2 Mn at 2.77 Å. On Co it would change the volume by +7.0 Å³, and has 4 Si at 2.43 to 2.49 Å, 2 Co at 2.53 to 2.56 Å and 5 Mn at 2.68 to 2.90 Å.", "No site between the atoms was calculated. Each cell was relaxed again after the As had been pushed 0.3 Å off its place, so that no symmetry could hold it. That gained no more than 0.02 eV. A lower form may still have been missed. Zero-point motion and the entropy of vibrations are left out."]}, "run_times": {"this_property": ["Choice of a supercell: 2 s on 16 vCPUs (Intel Xeon).", "r²SCAN single point (12 atoms, 1,080 k-points, spin-polarised): 2.1 min on 16 vCPUs (AMD EPYC).", "r²SCAN single point, 5 runs (spin-polarised): from 1.7 min (12 atoms, 1,080 k-points) to 16 min (72 atoms, 180 k-points) on 16 vCPUs (AMD EPYC), summing to 47 min.", "r²SCAN relaxation in a fixed cell, 9 runs (72 atoms, 18 k-points, spin-polarised): from 2.1 min (4 steps) to 5.1 min (8 steps) on 16 vCPUs (AMD EPYC), summing to 29 min.", "Together these used 21 vCPU-hours.", "Its runs, timed or not, include those on the perfect crystal, but not any shared ones behind its elements' energies and its competing phases."]}}